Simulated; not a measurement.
{"formula": "PrB4", "space_group": "P4/mbm", "property": "plasma frequency and Fermi velocity", "method": {"name": "r²SCAN", "program": "Our DFT code and BoltzTraP2 26.3.1", "known_error": "In our tests on 28 metals, its plasma frequencies missed the measured ones by 13% in the median and were mostly too high, most of all in the magnets Fe and FeSn, at 1.7 and 2.6 times the measured."}, "notes": ["BoltzTraP2 interpolated the bands from 616 irreducible k-points. The sums over the Fermi surface are at 300 K, without spin–orbit coupling. The plasma frequency is Drude's, unscreened. All electrons are taken to have one mean free path λ, which isn't calculated. Correlations that make electrons heavier are left out.", "The remaining notes are on the crystal's structure and ground state.", "Pr is calculated as trivalent, with its 4f electrons held in the core, so their moment and levels are left out. Its PAW file is pslibrary's, regenerated with an added f projector that was set by agreement with VASP."], "structure": {"cell": {"a": 7.276, "c": 4.148}, "sites": [["Pr", "4g", 0.1823, 0.6823, 0], ["B", "4e", 0, 0, 0.2057], ["B", "4h", 0.4114, 0.9114, 0.5], ["B", "8j", 0.0388, 0.1732, 0.5]], "relaxed_in": "r²SCAN", "starting_structure": "a calculated one from the Materials Project"}, "values": {"plasma_frequency_eV": 2.85, "rms_fermi_velocity_1e5_m_per_s": 6.05, "resistivity_times_mean_free_path_1e-16_ohm_m2": 39.0, "lowest_plasma_frequency_eV": 2.56, "highest_plasma_frequency_eV": 3.36, "resistivity_times_mean_free_path_along_best_axis_1e-16_ohm_m2": 27.8, "resistivity_times_mean_free_path_along_worst_axis_1e-16_ohm_m2": 49.0}, "ground_state": {"method": "r²SCAN", "program": "our DFT code", "energy_above_hull_meV_per_atom": 0, "magnetic_order_without_4f_moments": "none"}, "notes_on_the_results": {"notes": ["The plasma frequency is 2.56 eV in the ab plane and 3.36 along c, with a root mean square of 2.85. On their own k-mesh, these sums have 0.093 states per eV and atom at the Fermi level.", "The resistivity times λ is 49.0 × 10⁻¹⁶ Ω m² in the ab plane and 27.8 along c, with a harmonic mean of 39.0."]}, "run_times": {"this_property": ["Our DFT code, r²SCAN single point with band energies, 7 runs (20 atoms, 192 k-points): from 6 s (bands at 48 k-points) to 20 s (bands at 320 k-points) on 16 vCPUs (AMD EPYC), summing to 96 s.", "BoltzTraP2, band interpolation and Boltzmann transport, 4 runs (20 atoms, 4 bands): from 5 s (240 irreducible k-points) to 7 s (616 irreducible k-points) on 4 vCPUs (AMD EPYC), summing to 24 s.", "Together these used 27 vCPU-minutes."]}}